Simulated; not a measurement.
{"formula": "LaV(PO4)2", "space_group": "C2", "property": "Raman spectrum", "method": {"name": "harmonic modes at Γ, from force constants by displacements in r²SCAN+U", "program": "The DFT code, with our own scripts for the modes and their symmetries", "known_error": "In our tests on 11 magnets with a gap, ten of them with a U, half of 62 measured Raman lines were met within 1.2%, and nine in ten within 3.8%."}, "notes": ["Only a few kinds of bond are examined in naming a mode's motion, so it may also stretch others.", "The magnetic order has less symmetry than the atoms, and the modes are averaged over its domains, so any splitting that it causes is left out.", "Scattering by magnons is left out.", "The remaining notes are on the crystal's structure and ground state.", "In our tests on oxides, the gap in r²SCAN with a U missed measured ones by 0.5 eV on average, and was about as often too wide as too narrow.", "r²SCAN+U can choose the wrong magnetic order, or give one to a crystal that really has none."], "structure": {"cell": {"a": 7.942, "b": 5.236, "c": 7.281, "beta": 93.92}, "sites": [["La", "2a", 0, 0, 0], ["V", "2b", 0, 0.9639, 0.5], ["P", "4c", 0.1313, 0.4598, 0.2787], ["O", "4c", 0.0088, 0.2313, 0.2969], ["O", "4c", 0.0345, 0.7161, 0.2805], ["O", "4c", 0.1997, 0.4249, 0.087], ["O", "4c", 0.2385, 0.9528, 0.5599]], "relaxed_in": "r²SCAN+U (U = 1 eV on V)", "starting_structure": "a calculated one from the Alexandria database"}, "values": {"lines_allowed_by_symmetry": 33, "strongest_line_cm-1": null, "strongest_line_percent_of_area": null, "strongest_line_efficiency_1e-9_per_cm_per_sr": null, "total_efficiency_1e-9_per_cm_per_sr": null, "lines": [{"frequency_cm-1": 85, "symmetry": "A", "kinetic_energy_and_motion": "O 46%, La 45%"}, {"frequency_cm-1": 93, "symmetry": "B", "kinetic_energy_and_motion": "La 62%, O 18%"}, {"frequency_cm-1": 143, "symmetry": "A", "kinetic_energy_and_motion": "O 64%, V 21%; turns PO₄ groups"}, {"frequency_cm-1": 157, "symmetry": "B", "kinetic_energy_and_motion": "O 97%; turns PO₄ groups"}, {"frequency_cm-1": 174, "symmetry": "A", "kinetic_energy_and_motion": "O 74%, P 20%"}, {"frequency_cm-1": 179, "symmetry": "B", "kinetic_energy_and_motion": "O 52%, La 36%"}, {"frequency_cm-1": 208, "symmetry": "B", "kinetic_energy_and_motion": "O 79%, P 20%; shifts PO₄ groups"}, {"frequency_cm-1": 216, "symmetry": "A", "kinetic_energy_and_motion": "O 71%, P 29%; shifts PO₄ groups"}, {"frequency_cm-1": 231, "symmetry": "A", "kinetic_energy_and_motion": "O 94%; turns PO₄ groups"}, {"frequency_cm-1": 237, "symmetry": "B", "kinetic_energy_and_motion": "O 68%, La 20%; turns PO₄ groups"}, {"frequency_cm-1": 263, "symmetry": "B", "kinetic_energy_and_motion": "O 82%; turns PO₄ groups"}, {"frequency_cm-1": 305, "symmetry": "A", "kinetic_energy_and_motion": "V 53%, O 44%"}, {"frequency_cm-1": 319, "symmetry": "B", "kinetic_energy_and_motion": "V 66%, O 26%"}, {"frequency_cm-1": 367, "symmetry": "A", "kinetic_energy_and_motion": "O 84%, P 15%"}, {"frequency_cm-1": 412, "symmetry": "B", "kinetic_energy_and_motion": "O 64%, V 33%; bends PO₄ groups"}, {"frequency_cm-1": 438, "symmetry": "A", "kinetic_energy_and_motion": "O 98%; bends PO₄ groups"}, {"frequency_cm-1": 444, "symmetry": "B", "kinetic_energy_and_motion": "O 67%, V 33%; stretches V–O"}, {"frequency_cm-1": 460, "symmetry": "A", "kinetic_energy_and_motion": "O 98%; bends PO₄ groups"}, {"frequency_cm-1": 470, "symmetry": "B", "kinetic_energy_and_motion": "O 97%; bends PO₄ groups"}, {"frequency_cm-1": 530, "symmetry": "B", "kinetic_energy_and_motion": "O 70%, P 29%; bends PO₄ groups"}, {"frequency_cm-1": 539, "symmetry": "A", "kinetic_energy_and_motion": "O 70%, P 30%; bends PO₄ groups"}, {"frequency_cm-1": 560, "symmetry": "B", "kinetic_energy_and_motion": "O 70%, P 30%; bends PO₄ groups"}, {"frequency_cm-1": 562, "symmetry": "A", "kinetic_energy_and_motion": "O 62%, P 33%; bends PO₄ groups"}, {"frequency_cm-1": 645, "symmetry": "B", "kinetic_energy_and_motion": "O 66%, P 25%; bends PO₄ groups"}, {"frequency_cm-1": 665, "symmetry": "A", "kinetic_energy_and_motion": "O 84%, P 16%; bends PO₄ groups"}, {"frequency_cm-1": 937, "symmetry": "B", "kinetic_energy_and_motion": "O 59%, P 41%; stretches P–O antisymmetrically"}, {"frequency_cm-1": 967, "symmetry": "B", "kinetic_energy_and_motion": "O 87%; stretches P–O"}, {"frequency_cm-1": 971, "symmetry": "A", "kinetic_energy_and_motion": "O 63%, P 37%; stretches P–O antisymmetrically"}, {"frequency_cm-1": 977, "symmetry": "A", "kinetic_energy_and_motion": "O 87%; stretches P–O"}, {"frequency_cm-1": 986, "symmetry": "B", "kinetic_energy_and_motion": "O 62%, P 37%; stretches P–O antisymmetrically"}, {"frequency_cm-1": 1009, "symmetry": "A", "kinetic_energy_and_motion": "O 65%, P 35%; stretches P–O antisymmetrically"}, {"frequency_cm-1": 1075, "symmetry": "B", "kinetic_energy_and_motion": "O 67%, P 33%; stretches P–O antisymmetrically"}, {"frequency_cm-1": 1152, "symmetry": "A", "kinetic_energy_and_motion": "O 62%, P 38%; stretches P–O antisymmetrically"}], "optical_modes_by_where_symmetry_allows_them": {"Raman and infrared": "16A + 17B"}}, "ground_state": {"method": "r²SCAN+U", "program": "dft", "energy_above_hull_meV_per_atom": 22, "magnetic_order": "antiferromagnetic"}, "notes_on_the_results": {"notes": ["The lines' areas aren't calculated. The DFT code gives a magnet's only in a GGA, and in PBEsol without a U this one has no gap, or almost none.", "A separate calculation of its harmonic spectrum, by frozen waves, found no imaginary mode at its own wavevectors."]}, "run_times": {"this_property": ["r²SCAN+U finite-difference Γ-point phonons with their ground state (24 atoms, 54 k-points, spin-polarised): 2.0 h on 16 vCPUs (AMD EPYC).", "PBEsol single point (24 atoms, 45 k-points, spin-polarised): 18 s on 16 vCPUs (Intel Xeon).", "Together these used 31 vCPU-hours."]}}